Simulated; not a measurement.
{"formula": "Tl2PtBr2Cl4", "space_group": "I4/mmm", "property": "phonon spectrum", "method": {"name": "harmonic phonons by finite displacements in r²SCAN+rVV10", "program": "The DFT code for the forces and phonopy 4.13 for the interpolation, with our own scripts for the force constants and sums", "known_error": "In our tests of r²SCAN on insulators without moments, the highest optical frequency at Γ, without any longitudinal shift, was typically 1.3% from the measured one (91 crystals) and the entropy at 298 K 1.2% (62), with nine in ten within about 6 and 4%, but one soft polar mode was 30% too low."}, "notes": ["The force constants are from frozen waves at 4 distinct wavevectors, on a superlattice that is at least 13 Å across.", "The LO–TO splitting is from Born charges and ε∞ found by perturbation theory with r²SCAN.", "The sums over the modes are given whether or not the crystal survives to each temperature, and leave out anharmonicity and thermal expansion.", "An instability between the calculated wavevectors could be missed, as could a weak one to a uniform strain.", "The Debye temperature is that of a Debye spectrum with the same mean frequency, and can lie far from the usual one, which rests on the sound waves.", "The dispersion's lines are in the reciprocal axes of the conventional cell, and run from Γ up to the wave that doubles the primitive cell. A point with * is interpolated, which is least sure for the lowest branches, and can make a real mode imaginary. At ζ = 0 the longitudinal modes have their shift for that direction.", "Wavevectors q are in the reciprocal axes of the conventional cell.", "The vibrations are calculated without spin–orbit coupling, which can shift them with such heavy atoms.", "The remaining notes are on the crystal's structure and ground state.", "In our tests on compounds of Rh, Ir, Pd, Pt or Au with oxygen or a halogen, the gap in r²SCAN+rVV10 was typically 30 to 50% narrower than HSE06's, which may itself be too wide."], "structure": {"cell": {"a": 6.96, "c": 9.911}, "sites": [["Tl", "4d", 0, 0.5, 0.25], ["Pt", "2a", 0, 0, 0], ["Br", "4e", 0, 0, 0.2493], ["Cl", "8h", 0.2365, 0.2365, 0]], "relaxed_in": "r²SCAN+rVV10", "starting_structure": "a calculated one from the Alexandria database"}, "values": {"has_imaginary_modes": false, "highest_frequency_cm-1": 339, "optical_frequencies_at_gamma_cm-1": [17, 17, 25, 27, 31, 41, 41, 42, 42, 107, 107, 136, 136, 146, 154, 166, 166, 168, 201, 244, 317, 330, 330, 339], "frequencies_at_zone_boundary_cm-1": {"q = (1/2, 1/2, 0)": [23, 32, 32, 34, 35, 41, 47, 48, 58, 65, 68, 71, 108, 111, 127, 145, 148, 150, 163, 168, 170, 202, 240, 322, 324, 327, 334], "q = (1/2, 0, 1/2)": [24, 25, 28, 30, 35, 40, 46, 48, 50, 56, 56, 69, 103, 109, 134, 136, 146, 157, 162, 163, 176, 203, 240, 320, 321, 334, 336], "q = (0, 0, 1)": [25, 28, 28, 28, 35, 35, 50, 54, 54, 68, 68, 68, 103, 103, 131, 131, 146, 168, 169, 169, 169, 203, 239, 318, 325, 325, 338]}, "dispersion_cm-1": {"(ζ, 0, 0)": {"ζ = 0": [0, 0, 0, 17, 17, 25, 27, 31, 41, 42, 42, 69, 107, 107, 136, 136, 146, 154, 166, 167, 168, 201, 244, 317, 330, 338, 339], "ζ = 1/2*": [22, 25, 27, 36, 37, 47, 47, 47, 51, 54, 55, 61, 104, 110, 133, 138, 146, 155, 162, 168, 172, 202, 241, 320, 321, 333, 337], "ζ = 1": [25, 28, 28, 28, 35, 35, 50, 54, 54, 68, 68, 68, 103, 103, 131, 131, 146, 168, 169, 169, 169, 203, 239, 318, 325, 325, 338]}, "(ζ, ζ, 0)": {"ζ = 0": [0, 0, 0, 17, 17, 25, 27, 31, 41, 42, 42, 69, 107, 107, 136, 136, 146, 154, 166, 167, 168, 201, 244, 317, 330, 338, 339], "ζ = 1/4*": [19, 22, 24, 31, 35, 38, 40, 41, 43, 49, 55, 67, 107, 109, 132, 142, 146, 152, 165, 168, 168, 202, 242, 318, 328, 333, 336], "ζ = 1/2": [23, 32, 32, 34, 35, 41, 47, 48, 58, 65, 68, 71, 108, 111, 127, 145, 148, 150, 163, 168, 170, 202, 240, 322, 324, 327, 334]}, "(0, 0, ζ)": {"ζ = 0": [0, 0, 0, 17, 17, 25, 27, 41, 41, 42, 42, 56, 107, 107, 136, 136, 146, 154, 166, 166, 168, 201, 249, 317, 330, 330, 339], "ζ = 1/2*": [22, 22, 26, 27, 29, 29, 39, 46, 46, 55, 55, 58, 105, 105, 134, 134, 146, 161, 168, 168, 169, 203, 244, 318, 328, 328, 338], "ζ = 1": [25, 28, 28, 28, 35, 35, 50, 54, 54, 68, 68, 68, 103, 103, 131, 131, 146, 168, 169, 169, 169, 203, 239, 318, 325, 325, 338]}}, "density_of_states": {"bin_width_cm-1": 20, "percent_of_modes": [1, 19, 18, 6, 0, 7, 6, 8, 12, 0, 4, 2, 2, 0, 0, 3, 12]}, "mean_frequency_cm-1": 131, "mean_frequency_by_element_cm-1": {"Tl": 35, "Pt": 154, "Br": 116, "Cl": 182}, "debye_temperature_of_the_mean_frequency_K": 252, "widest_gap_cm-1": 68, "branch_groups": [{"branches": 12, "range_cm-1": [0, 71], "kinetic_energy_percent": {"Tl": 50, "Br": 20, "Cl": 20, "Pt": 11}}, {"branches": 2, "range_cm-1": [103, 111], "kinetic_energy_percent": {"Br": 68, "Cl": 22}}, {"branches": 7, "range_cm-1": [127, 176], "kinetic_energy_percent": {"Cl": 81, "Br": 12}}, {"branches": 1, "range_cm-1": [201, 203], "kinetic_energy_percent": {"Br": 99}}, {"branches": 1, "range_cm-1": [239, 249], "kinetic_energy_percent": {"Pt": 54, "Br": 41}}, {"branches": 4, "range_cm-1": [317, 339], "kinetic_energy_percent": {"Cl": 86, "Pt": 13}}], "zero_point_energy_meV_per_atom": 24.5, "vibrational_free_energy_meV_per_atom": {"50 K": 22, "100 K": 13, "200 K": -17, "298 K": -59, "600 K": -230, "1000 K": -516}, "vibrational_entropy_J_per_K_mol_atoms": {"50 K": 11.1, "100 K": 21.7, "200 K": 36.0, "298 K": 45.2, "600 K": 62.2, "1000 K": 74.8}, "isochoric_heat_capacity_J_per_K_mol_atoms": {"50 K": 12.4, "100 K": 18.2, "200 K": 22.5, "298 K": 23.7, "600 K": 24.6, "1000 K": 24.8}, "isochoric_specific_heat_at_298_K_J_per_g_K": 0.236, "mean_on_site_force_constant_N_per_m": {"Tl": 17, "Pt": 408, "Br": 84, "Cl": 91}, "rms_displacement_along_one_axis_at_298_K_Å": {"Tl": 0.193, "Pt": 0.109, "Br": 0.154, "Cl": 0.169}, "rms_displacement_along_one_axis_at_0_K_Å": {"Tl": 0.051, "Pt": 0.033, "Br": 0.052, "Cl": 0.064}, "rms_displacement_by_axis_at_298_K_Å": {"Tl": {"c": 0.213, "perpendicular to c": 0.183}, "Pt": {"c": 0.11, "perpendicular to c": 0.109}, "Br": {"c": 0.116, "perpendicular to c": 0.17}, "Cl": {"c": 0.176, "perpendicular to c": 0.165}}}, "ground_state": {"method": "r²SCAN+rVV10", "program": "dft", "energy_above_hull_meV_per_atom": 3, "magnetic_order": "none"}, "notes_on_the_results": {"notes": ["The optical frequencies at Γ are without the shift of the longitudinal modes, which takes none above the highest.", "The zone's boundary is listed only where a wave doubles the cell. The softest mode there has 100% of its kinetic energy on Tl, and moves the atoms mostly along c. Tl moves furthest."]}, "run_times": {"this_property": ["r²SCAN+rVV10 single point (9 atoms, 128 k-points): 17 s on 4 vCPUs (Intel Xeon).", "r²SCAN+rVV10 single point, 25 runs: from 8 s to 35 s (both of those: 18 atoms, 64 k-points) on 16 vCPUs, summing to 7.9 min.", "r²SCAN DFPT permittivity and Born charges with their ground state (9 atoms, 5×5×5 k-mesh, further k-points of its own for the field's response): 25 s on 16 vCPUs (Intel Xeon).", "phonopy, phonon spectrum and thermal properties from given force constants (9 atoms): 3 s on 4 vCPUs (AMD EPYC).", "phonopy, phonon density of states from given force constants (9 atoms): 2 s on 4 vCPUs (AMD EPYC).", "phonopy, phonon dispersion from given force constants (9 atoms): 2 s on 4 vCPUs (AMD EPYC).", "Together these used 2.2 vCPU-hours."]}}